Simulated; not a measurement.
{"formula": "K6InS4", "space_group": "P6_3mc", "property": "optical response and colour of a metal", "method": {"name": "r²SCAN+rVV10", "program": "dft", "known_error": "In our tests on 21 metals, its reflectance near 633 nm missed the measured one by 4 percentage points in the median, but by 19 to 28 in copper, TiN and AuAl₂, and in an earlier test by 38 in VN."}, "notes": ["The spectrum is that of independent particles, without local fields or spin–orbit coupling. The free electrons' damping isn't calculated, but taken as 0.1 eV. The transitions between bands are smeared by 0.1 eV, and their lifetimes, which would smooth peaks and dips, are left out.", "A reflectance is a flat surface's at normal incidence, and the colour is that of its mirror reflection in daylight. They and ε are means over polarisations. The film is free-standing and has that mean ε, and the sunlight is AM1.5G. The sphere is far smaller than the wavelength, and a value for a range is a mean over photon energy.", "The lowest plasmon is taken as the first energy at which ε₁ rises through zero with an ε₂ under 2, or under 5 if that zero is sharp. The strongest peak of energy loss can lie far higher."], "values": {"unscreened_plasma_energy_of_free_electrons_eV": 1.15, "least_unscreened_plasma_energy_over_polarisations_eV": 0.91, "polarisation_of_plasmon_and_onset": "along c", "lowest_plasmon_eV": 0.68, "interband_onset_eV": 0.85, "width_of_clear_window_above_plasmon_eV": 0.17, "reflectance_percent": {"450 nm": 9, "550 nm": 7, "633 nm": 6, "650 nm": 6}, "permittivity_at_633_nm": {"ε1": 2.4, "ε2": 0.74}, "interband_ε2": {"0.5 eV": 18, "0.75 eV": 5.5, "1 eV": 2.1, "1.25 eV": 0.82, "1.5 eV": 0.93, "2 eV": 0.66, "3 eV": 0.48, "5 eV": 1.6}, "colour_CIELAB": {"L*": 31, "a*": 0, "b*": -9, "C*": 9}, "sunlight_absorbed_by_an_opaque_piece_percent": 86, "daylight_through_a_10_nm_film_percent": 94, "width_of_hyperbolic_range_eV": 0.14, "absorption_of_a_small_sphere_in_water_um2_per_um3": {"400 to 700 nm": 3.2, "700 to 1350 nm": 9.1}, "mean_interband_ε2_from_800_to_2500_nm": 4.4}, "structure": {"cell": {"a": 10.219, "c": 7.49}, "sites": [["K", "6c", 0.136, 0.864, 0], ["K", "6c", 0.4716, 0.5284, 0.314], ["In", "2b", "1/3", "2/3", 0.7009], ["S", "2b", "1/3", "2/3", 0.0376], ["S", "6c", 0.1987, 0.8013, 0.5972]], "relaxed_in": "r²SCAN+rVV10", "starting_structure": "a calculated one from the Alexandria database"}, "ground_state": {"method": "r²SCAN+rVV10", "program": "dft", "energy_above_hull_meV_per_atom": 45, "magnetic_order": "none"}, "notes_on_the_results": {"notes": ["The free electrons' plasma energy is 1.15 eV (0.9 across c and 1.5 along c). The plasmon is given for light polarised along c, where the crystal conducts best. With the transitions between bands, the lowest plasmon lies at 0.68 eV, where that polarisation's ε₁ rises through zero and ε₂, with the free electrons' part, is 1.2. By axis, the lowest plasmons are: 1.20 eV (a zero at 0.21 eV is too damped) across c and 0.68 eV along c.", "Up to 8 eV, the mean ε₂ of the transitions between bands has 5 peaks, of which the lowest in energy and the most prominent are 17 at 0.6 eV, 1.2 at 1.7 eV, 2.1 at 4.4 eV and 6.0 at 5.8 eV. For light polarised along c, the ε₂ of the transitions between bands first reaches 1 at 0.85 eV. It stays under 1 from the plasmon up to 0.85 eV, which is a clear window of 0.17 eV.", "Between 0.5 and 5 eV, a small sphere of it in water absorbs with its most prominent peak at 1.00 eV, where its cross-section for each volume is 24 μm² per μm³ and ε is −2.2 + 2.5i for the polarisation that absorbs most. The sphere's plasmon needs ε₁ near −3.5 and a small ε₂.", "From 0.3 eV, the lowest energy that is looked at, to 0.44 eV the crystal is hyperbolic: ε₁ is negative for one polarisation and positive for another, and in both larger in size than ε₂. The loss matters least at 0.36 eV, where ε is 17 + 6.5i across c and −12 + 4.6i along c. Its upper end is set by the positive ε₁, and just beyond it ε is 19 + 20i across c.", "The remaining notes are on the crystal's structure and ground state.", "The ground state's Fermi level lies about 1.1 eV above a gap of about 2.4 eV, with 2 electrons between them for every 22 atoms."]}, "run_times": {"this_property": ["r²SCAN+rVV10 single point with independent-particle optics (22 atoms, 150 k-points, 273 bands, k·p interpolation between the k-points): 2.9 min on 16 vCPUs (Intel Xeon)."]}}